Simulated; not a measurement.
{"formula": "Mg2In6Ga", "space_group": "C2/m", "property": "Bader charges", "method": {"name": "r²SCAN, with Bader's analysis of the density", "program": "our DFT code", "known_error": "In our tests on over 100 crystals, our DFT code's and VASP's mean charges of an element differed by 0.01 e in the median, and by about 0.3 e at most, in perchlorates, where our DFT code's match a calculation with all the electrons."}, "notes": ["Sites are numbered by element in the order of the structure's list, and are given only where an element's atoms differ by 0.05 e or more.", "A Bader charge is not an oxidation state: in a salt it's usually smaller, and in an alloy it also counts how the atoms share the space.", "Our own script averages the atoms' charges, and gives any maximum of the density on a bond between two like atoms of a non-metal or metalloid to those atoms.", "Electrons between the atoms, as in an electride, count as an atom's unless the density has a maximum there."], "structure": {"cell": {"a": 10.267, "b": 4.473, "c": 9.795, "beta": 108.78}, "sites": [["Mg", "4i", 0.3486, 0, 0.7906], ["In", "4i", 0.0095, 0, 0.6765], ["In", "4i", 0.3256, 0, 0.107], ["In", "4i", 0.3276, 0, 0.4436], ["Ga", "2a", 0, 0, 0]], "relaxed_in": "r²SCAN", "starting_structure": "a calculated one from the Alexandria database"}, "values": {"mean_charges_e": {"Mg": 1.45, "In": -0.38, "Ga": -0.63}, "charges_of_unlike_sites_e": {"In1": -0.36, "In2": -0.48, "In3": -0.3}, "mean_basin_volumes_Å3": {"Mg": 8.3, "In": 28.4, "Ga": 26.2}}, "ground_state": {"method": "r²SCAN", "program": "our DFT code", "energy_above_hull_meV_per_atom": 54, "magnetic_order": "none"}, "run_times": {"this_property": ["Our DFT code, r²SCAN single point with Bader charges (9 atoms, 480 k-points): 13 s on 16 vCPUs (AMD EPYC)."]}}